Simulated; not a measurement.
{"formula": "MgHgTe2", "space_group": "P3m1", "property": "refractive index and optical absorption", "method": {"name": "r²SCAN+rVV10 by independent particles, moved to HSE06's gap, without excitons, local fields, phonons or spin–orbit coupling", "program": "dft", "known_error": "In our tests on 54 crystals with direct gaps over 1.2 eV, it missed the refractive index measured below the gap by 3% on average, while Abbe numbers were about a quarter too high, and absorption near the edge was often only half the measured."}, "notes": ["If p, d or f levels of Hg and Te form a band edge, spin–orbit coupling mixes them, which can shrink the spread between polarisations.", "The onsets share the error of HSE06's gap. In our tests on 150 semiconductors to which it gave 1 to 4 eV, HSE06 missed the measured gap by 0.3 eV on average, and was up to about 1 eV too narrow in ionic ones.", "The remaining notes are on the crystal's structure and ground state.", "The ground state's two gaps alone don't show whether spin–orbit coupling has inverted the bands.", "Without spin–orbit coupling, a narrow gap in r²SCAN+rVV10 of a compound of Sb, Te, Hg or Tl can be too wide as well as too narrow.", "With spin–orbit coupling a gap in r²SCAN+rVV10 is usually too narrow, unless the bands are inverted, so it needn't be nearer the real one than the gap without."], "caution": "Some of these results are doubtful; see the notes after them.", "values": {"refractive_index_at_long_wavelengths": 2.79, "electronic_permittivity": 7.78, "refractive_index_at_589_nm": 3.02, "refractive_index_at_589_nm_by_polarisation": {"across c": 3.04, "along c": 3.0}, "birefringence_at_long_wavelengths": 0.101, "birefringence_at_589_nm": 0.033, "abbe_number": null, "onset_of_direct_absorption_at_1_per_μm_eV": 1.06, "onset_above_band_gap_eV": 0.03, "onset_of_direct_absorption_at_10_per_μm_eV": 2.12, "direct_absorption_at_589_nm_per_μm": 9.6, "efficiency_of_an_ideal_solar_cell_0.5_μm_thick_by_direct_absorption_percent": 30.2}, "structure": {"cell": {"a": 4.589, "c": 7.479}, "sites": [["Mg", "1a", 0, 0, 0], ["Hg", "1b", "1/3", "2/3", 0.4932], ["Te", "1a", 0, 0, 0.6251], ["Te", "1b", "1/3", "2/3", 0.1143]], "relaxed_in": "r²SCAN+rVV10", "starting_structure": "a calculated one from the Alexandria database"}, "ground_state": {"method": "r²SCAN+rVV10", "program": "dft", "energy_above_hull_meV_per_atom": 15, "magnetic_order": "none"}, "notes_on_the_results": {"notes": ["Every transition is moved up by 0.39 eV, which makes the least direct gap 1.03 eV, as in HSE06. That is also its band gap.", "The transition across r²SCAN+rVV10's least direct gap, at Γ, is allowed: its Kane energy 2|p|²/m is 7.10 eV, as a mean over polarisations (11 across c and 0.00 along c). That is summed over the 2 transitions within about 0.03 eV of the lowest.", "Some polarisation reaches 1 per μm at 1.04 eV, and at 1.33 eV all of them do, a spread of 0.29 eV. By axis, it is first reached at 1.04 eV across c and 1.33 eV along c.", "Up to 8 eV, the mean ε₂, smoothed, has peaks of 11 at 3.5 eV and 12 at 5.6 eV.", "Light of 589 nm lies above the direct gap, so the index there is the real part of a complex one, which we haven't tested and which can change fast with the wavelength. The mean index rises by 0.0094 from 656 to 486 nm, for an Abbe number of 215.4, which doesn't count, since the crystal absorbs at or near those wavelengths.", "Sunlight (AM1.5G) offers 46.8 mA/cm² above the band gap of 1.03 eV, of which a film 500 nm thick on a mirror, with no reflection at its front, absorbs 44.7. With only the radiative loss of a perfect absorber with that gap, a film's efficiency would be 30.2%.", "Spin–orbit coupling, which is left out, narrows the least direct gap by 0.29 eV, and may move the onsets by as much. The absorption at 589 nm could then be much stronger."]}, "run_times": {"this_property": ["HSE06 single point (4 atoms, 144 k-points): 16 s on 16 vCPUs (Intel Xeon).", "r²SCAN+rVV10 single point with independent-particle optics, 2 runs (4 atoms, 288 k-points): 18 s (1 k-point for the optics, 8 empty bands) and 1.9 min (25 empty bands) on 4 vCPUs (AMD EPYC).", "Together these used 13 vCPU-minutes."]}}